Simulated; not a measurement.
{"formula": "RbNaHg2Br6", "space_group": "R-3", "property": "Bader charges", "method": {"name": "r²SCAN+rVV10, with Bader's analysis of the density", "program": "our DFT code", "known_error": "In our tests on over 100 crystals, our DFT code's and VASP's mean charges of an element differed by 0.01 e in the median, and by about 0.3 e at most, in perchlorates, where our DFT code's match a calculation with all the electrons."}, "notes": ["A Bader charge is not an oxidation state: in a salt it's usually smaller, and in an alloy it also counts how the atoms share the space.", "Our own script averages the atoms' charges, and gives any maximum of the density on a bond between two like atoms of a non-metal or metalloid to those atoms.", "The values leave out spin–orbit coupling.", "The remaining notes are on the crystal's structure and ground state.", "The gap of a halide in r²SCAN+rVV10 is typically 25 to 35% too narrow, by our tests.", "With spin–orbit coupling a gap in r²SCAN+rVV10 is usually too narrow, so it needn't be nearer the real one than the gap without."], "caution": "The crystal's structure or ground state is in some doubt; see the notes after the results.", "structure": {"cell": {"a": 7.08, "c": 24.668}, "sites": [["Rb", "3a", 0, 0, 0], ["Na", "3b", 0, 0, 0.5], ["Hg", "6c", 0, 0, 0.168], ["Br", "18f", -0.0003, 0.343, 0.4348]], "relaxed_in": "r²SCAN+rVV10", "starting_structure": "a calculated one from the Alexandria database"}, "values": {"mean_charges_e": {"Rb": 0.87, "Na": 0.87, "Hg": 0.78, "Br": -0.55}, "mean_basin_volumes_Å3": {"Rb": 28.8, "Na": 9.3, "Hg": 21.0, "Br": 38.0}}, "ground_state": {"method": "r²SCAN+rVV10", "program": "our DFT code", "energy_above_hull_meV_per_atom": 47, "magnetic_order": "none"}, "notes_on_the_results": {"notes": ["The basins leave out 14% of the cell, where the density is under 0.001 electrons per bohr³.", "The remaining notes are on the crystal's structure and ground state.", "The crystal's relaxation moved far from the starting structure."]}, "run_times": {"this_property": ["Our DFT code, r²SCAN+rVV10 single point with Bader charges (10 atoms, 128 k-points): 35 s on 4 vCPUs (Intel Xeon)."]}}